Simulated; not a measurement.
{"formula": "CaAu2SnS4", "space_group": "I222", "property": "band gap", "method": {"name": "HSE06, without phonons or spin–orbit coupling, but for the values that name the coupling", "program": "dft", "known_error": "In our tests on 150 semiconductors to which it gave 1 to 4 eV, HSE06 missed the measured gap by 0.3 eV on average, and was up to about 1 eV too narrow in ionic ones."}, "notes": ["The change that spin–orbit coupling makes to the gap is from HSE06 made self-consistent with it.", "In our tests on 16 gaps under 4 eV, HSE06 with the coupling was 0.2 eV narrower than measured on average, and it can be 1 eV narrower in an ionic crystal.", "Coordinates of k are in the reciprocal axes of the conventional cell."], "structure": {"cell": {"a": 6.436, "b": 7.096, "c": 8.528}, "sites": [["Ca", "2a", 0, 0, 0], ["Au", "4h", 0.5, 0.2819, 0], ["Sn", "2d", 0, 0.5, 0], ["S", "8k", 0.2091, 0.2891, 0.8404]], "relaxed_in": "r²SCAN+rVV10", "starting_structure": "a calculated one from the Alexandria database"}, "values": {"band_gap_eV": 1.9, "gap_type": "indirect", "valence_top_at": "zone-boundary point k = (0, 0, 1)", "conduction_bottom_at": "Γ", "least_direct_gap_eV": 2.44, "least_direct_gap_at": "zone-boundary point k = (0, 0, 1)", "band_gap_with_spin_orbit_eV": 1.82, "least_direct_gap_with_spin_orbit_eV": 2.36}, "ground_state": {"method": "r²SCAN+rVV10", "program": "dft", "energy_above_hull_meV_per_atom": 90, "band_gap_eV": 1.38, "band_gap_with_spin_orbit_eV": 1.3, "magnetic_order": "none"}, "run_times": {"this_property": ["HSE06 single point with band energies, 2 runs (8 atoms): 14 s (3×3×3 k-mesh, bands at 1 k-point) and 61 s (108 k-points, bands at 2 k-points) on 16 vCPUs (AMD EPYC).", "HSE06+SOC single point with band energies (8 atoms, 3×3×3 k-mesh, bands at 1 k-point): 1.8 min on 16 vCPUs (AMD EPYC).", "Together these used 49 vCPU-minutes."]}}